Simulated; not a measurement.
{"formula": "AgAl3", "space_group": "Pmmn", "property": "Bader charges", "method": {"name": "r²SCAN, with Bader's analysis of the density", "program": "our DFT code", "known_error": "In our tests on over 100 crystals, our DFT code's and VASP's mean charges of an element differed by 0.01 e in the median, and by about 0.3 e at most, in perchlorates, where our DFT code's match a calculation with all the electrons."}, "notes": ["Sites are numbered by element in the order of the structure's list, and are given only where an element's atoms differ by 0.05 e or more.", "A Bader charge is not an oxidation state: in a salt it's usually smaller, and in an alloy it also counts how the atoms share the space.", "Our own script averages the atoms' charges, and gives any maximum of the density on a bond between two like atoms of a non-metal or metalloid to those atoms.", "Electrons between the atoms, as in an electride, count as an atom's unless the density has a maximum there."], "values": {"mean_charges_e": {"Ag": -0.72, "Al": 0.24}, "charges_of_unlike_sites_e": {"Al1": 0.14, "Al2": 0.05, "Al3": 0.53}, "mean_basin_volumes_Å3": {"Ag": 19.7, "Al": 15.0}}, "structure": {"origin_choice": 2, "cell": {"a": 2.882, "b": 3.996, "c": 11.236}, "sites": [["Ag", "2a", 0.25, 0.25, 0.0697], ["Al", "2a", 0.25, 0.25, 0.3143], ["Al", "2a", 0.25, 0.25, 0.565], ["Al", "2a", 0.25, 0.25, 0.8145]], "relaxed_in": "r²SCAN", "starting_structure": "a calculated one from the Alexandria database"}, "ground_state": {"method": "r²SCAN", "program": "our DFT code", "energy_above_hull_meV_per_atom": 6, "magnetic_order": "none"}, "run_times": {"this_property": ["Our DFT code, r²SCAN single point with Bader charges (8 atoms, 648 k-points): 16 s on 4 vCPUs (AMD EPYC)."]}}